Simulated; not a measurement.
{"material": "amorphous SiO₂/largely crystalline HfO₂ with an oxide layer of 75% Ta and 25% V", "family": "dipole layers between amorphous silica and largely crystalline hafnia", "design": {"dopant": "Ta", "codopant": "V", "share": 25}, "added_cations_1e14_per_cm2": {"Ta": 5.44, "V": 1.81}, "method": "Learned potentials made this structure. NEP89 quenched the two films, and PET-MAD relaxed them, and then, with every mass set to 25 u, melted the middle of the stack at 5000 K, held it at 3200 K for 4.5 ps, cooled it to 1400 K in 9 ps and then to 100 K, and relaxed it. r²SCAN at 500 eV (PAW, Γ point, dipole correction) then relaxed it for up to 12 steps, towards 0.12 eV/Å. Atoms tagged 0 stayed where the potentials put them, and those tagged 2 moved as one body. The undoped stacks' and crystalline oxides' values were calculated beforehand in the DFT code, with the same PAW files. A threshold shift is the vacuum step of a blank, which is the same stack with a layer of HfO₂, less this stack's.", "check_against_measurements": "This method missed its check: for six elements, differences between mean shifts were 0.32 V off, where 0.25 was allowed and predicting no change gives 0.44. That supports a large change's direction, and not its size. The other quantities are unchecked. No measured shift was compared for V.", "limits": "There is no silicon channel, gate metal or fixed charge, and the layer was put at the interface by hand. The potentials have no explicit long-range electrostatics. PET-MAD's energies favour large dipoles more than r²SCAN's do, so it probably exaggerates differences between layers. The slab's free faces can set its gap. The melt's height is fixed by an assumed volume for each oxide, which the added thickness mostly repeats.", "note": "This is one small glass. Its step scatters from glass to glass by 0.6 to 1.2 V, depending on the layer, so only the mean of many is a prediction. A state's shares are as the DFT code divides it among the atoms, and another division would give other shares.", "zero_of_the_shifts": "The blank only adds HfO₂ to HfO₂, which should shift nothing, yet its vacuum step lies 0.26 ± 0.05 V from that of the stack with no layer, for an unknown cause. So the zero of these shifts is unsure by about that much, and those from the blank were mostly more negative than the measured ones. This layer's mean shift is negative from the blank and positive from the stack with no layer, so the calculation doesn't show which way it moves a threshold.", "threshold_shift_of_all_cells_V": {"mean": -0.199, "standard_error": 0.051, "cells": 126, "mean_from_the_stack_with_no_layer": 0.058}, "r2SCAN": {"vacuum_step_hafnia_less_silica_eV": -2.08, "slab_gap_eV": 2.407, "highest_filled_state_shares": {"O": 0.95, "Si": 0.02, "Hf": 0.01, "V": 0.0, "Ta": 0.02}, "lowest_empty_state_shares": {"O": 0.25, "Si": 0.0, "Hf": 0.04, "V": 0.69, "Ta": 0.02}, "threshold_shift_V": 0.405, "largest_force_left_eV_per_angstrom": 0.08, "dopants": {"Ta": {"effective_coordination_number": 4.6, "oxygen_bond_angstrom": 1.913, "share_of_its_oxygens_on_Si": 0.3, "share_of_its_oxygens_on_Hf": 0.59}, "V": {"effective_coordination_number": 3.37, "oxygen_bond_angstrom": 1.703, "share_of_its_oxygens_on_Si": 0.0, "share_of_its_oxygens_on_Hf": 0.62}}, "Si_O_Si_bridges": 42, "oxygens_on_one_Si": 12, "O_O_bonds": 0}, "structure_from_the_learned_potentials": {"cell_angstrom": [10.5, 10.5, 30.0], "elements": "O O O Si O O O Si Si Si O O O O Si O O O O O O O O O O Si Si O O O Si Si O Si O O Si O O O Si Si Si O Si O O Si O O O O O O O O Si O Si O O Si Si O Si O Si Si O Si O O O Hf O O Hf O O Hf O O O Hf O O Hf Hf Hf O O Hf Hf O O O Hf Hf O O O O O O O Hf O Hf Hf Hf O O O O O O O Hf O O Hf O O Hf O Hf O O O Hf Hf O Hf O O O O O O O O Hf Hf O V Ta O O O O O Ta Ta O O Ta O O Ta O O O O V O O O Ta O O O O", "tags": "1001110110101101100000101001101011100010000010100111001000101100001101112212211111121222211122112122221221111212122211112211211111112121122221211111111111111111111111111111", "positions_angstrom": [[5.307, 8.801, 16.13], [8.244, 7.063, 5.378], [1.873, 1.411, 7.197], [2.052, 3.058, 11.224], [3.444, 5.629, 12.735], [2.458, 6.342, 10.382], [1.326, 9.439, 7.466], [6.675, 6.265, 10.93], [10.05, 2.783, 9.84], [7.905, 9.722, 8.673], [9.619, 1.737, 11.008], [9.821, 8.393, 6.656], [8.611, 9.784, 12.275], [1.865, 3.498, 12.762], [4.308, 3.884, 6.586], [0.033, 0.869, 13.698], [5.87, 3.272, 10.306], [9.495, 9.501, 9.003], [7.973, 9.884, 5.462], [5.726, 4.216, 5.863], [7.394, 2.097, 5.73], [3.8, 10.243, 7.691], [8.171, 0.654, 14.748], [7.485, 3.846, 7.779], [7.379, 5.883, 9.541], [7.238, 3.66, 6.166], [0.405, 1.994, 6.946], [0.905, 3.576, 10.231], [6.833, 5.229, 12.255], [1.698, 5.361, 7.933], [4.399, 9.395, 12.655], [2.68, 9.256, 8.314], [3.424, 3.743, 10.717], [2.394, 10.465, 11.226], [3.958, 0.084, 11.661], [7.784, 0.582, 7.792], [1.443, 4.853, 6.402], [3.001, 4.612, 5.892], [6.373, 4.483, 14.671], [8.394, 4.509, 5.388], [8.338, 4.94, 8.637], [3.43, 1.327, 7.586], [1.965, 6.646, 8.872], [0.536, 7.417, 8.929], [7.241, 9.231, 11.61], [4.382, 4.26, 8.19], [9.048, 4.049, 9.765], [0.031, 8.687, 8.059], [7.431, 8.528, 7.634], [2.305, 9.677, 9.826], [7.356, 7.601, 11.486], [5.999, 9.382, 12.671], [0.649, 3.451, 6.309], [0.347, 5.81, 5.599], [7.055, 9.691, 10.037], [4.195, 2.248, 6.499], [9.213, 5.822, 5.914], [9.158, 5.789, 7.541], [7.08, 5.661, 13.876], [9.852, 1.128, 6.066], [6.383, 6.661, 17.075], [2.526, 4.673, 13.652], [8.248, 0.815, 6.238], [3.086, 7.684, 8.253], [8.273, 8.459, 6.219], [10.147, 2.132, 8.342], [3.677, 6.549, 11.434], [4.44, 3.321, 9.533], [3.798, 1.894, 9.059], [6.538, 7.75, 15.908], [3.811, 8.03, 12.031], [5.08, 6.262, 10.668], [9.253, 1.14, 22.347], [5.329, 9.976, 23.047], [0.167, 8.206, 14.39], [4.055, 2.834, 24.245], [5.528, 6.297, 22.735], [5.203, 6.814, 20.597], [9.635, 8.029, 21.834], [2.367, 4.243, 20.47], [10.303, 10.059, 20.269], [1.108, 4.411, 18.904], [8.654, 4.1, 15.917], [2.949, 7.859, 23.991], [2.1, 6.375, 20.899], [1.161, 4.51, 22.552], [5.422, 2.763, 22.705], [7.882, 1.097, 23.883], [0.491, 6.506, 22.535], [3.391, 4.131, 14.873], [10.382, 10.093, 16.418], [5.276, 6.269, 18.701], [2.708, 4.512, 23.854], [3.51, 9.814, 24.44], [8.913, 3.908, 22.021], [7.462, 6.69, 21.779], [0.09, 2.708, 22.812], [3.841, 0.526, 19.862], [6.128, 8.245, 23.536], [6.977, 6.084, 24.232], [3.915, 4.417, 22.209], [6.443, 4.482, 22.328], [1.045, 3.258, 16.398], [8.843, 9.618, 23.845], [1.254, 8.454, 23.082], [1.277, 9.922, 14.313], [8.567, 1.944, 19.838], [10.375, 6.053, 18.686], [8.048, 5.196, 20.619], [8.104, 7.718, 23.406], [5.09, 1.079, 15.641], [9.251, 2.766, 24.364], [3.753, 7.544, 18.512], [1.578, 2.842, 24.417], [1.679, 6.268, 24.296], [1.233, 0.851, 22.876], [2.396, 9.592, 19.94], [5.032, 3.123, 15.279], [7.713, 9.499, 20.95], [6.538, 4.686, 19.302], [10.34, 9.947, 22.283], [3.982, 7.887, 22.333], [3.391, 0.034, 17.837], [5.118, 3.152, 18.858], [6.266, 0.154, 24.622], [1.425, 9.65, 17.95], [5.822, 2.53, 20.665], [3.707, 2.832, 17.145], [5.14, 2.597, 13.302], [3.357, 7.85, 20.402], [7.0, 0.817, 20.203], [1.109, 1.273, 18.165], [8.015, 4.41, 23.73], [3.915, 4.81, 19.093], [6.546, 1.035, 22.318], [10.063, 5.72, 20.711], [8.481, 6.933, 19.229], [6.776, 2.849, 24.213], [9.407, 6.143, 23.742], [3.932, 1.037, 22.369], [4.134, 6.125, 24.254], [10.299, 2.57, 19.132], [2.808, 1.233, 24.015], [5.574, 1.047, 18.764], [8.079, 3.442, 17.213], [8.942, 8.787, 19.74], [2.315, 1.019, 15.492], [8.199, 2.935, 13.014], [3.331, 2.484, 19.896], [5.09, 9.846, 20.826], [1.244, 5.531, 14.212], [8.583, 10.438, 16.372], [4.025, 10.131, 16.008], [1.898, 1.473, 11.109], [8.744, 1.822, 17.228], [8.939, 1.134, 12.746], [8.694, 5.94, 13.989], [6.444, 7.06, 14.431], [6.504, 2.844, 12.106], [0.322, 8.062, 18.699], [10.237, 6.293, 16.653], [9.07, 4.262, 18.566], [2.214, 9.075, 16.189], [2.11, 2.157, 16.811], [6.298, 3.297, 17.067], [1.592, 9.685, 12.379], [7.883, 8.666, 16.022], [10.284, 6.476, 14.832], [6.996, 1.137, 11.81], [0.81, 2.705, 20.81], [3.625, 9.642, 14.101], [8.182, 9.914, 18.412]]}, "structure_after_r2SCAN": {"cell_angstrom": [10.5, 10.5, 30.0], "elements": "O O O Si O O O Si Si Si O O O O Si O O O O O O O O O O Si Si O O O Si Si O Si O O Si O O O Si Si Si O Si O O Si O O O O O O O O Si O Si O O Si Si O Si O Si Si O Si O O O Hf O O Hf O O Hf O O O Hf O O Hf Hf Hf O O Hf Hf O O O Hf Hf O O O O O O O Hf O Hf Hf Hf O O O O O O O Hf O O Hf O O Hf O Hf O O O Hf Hf O Hf O O O O O O O O Hf Hf O V Ta O O O O O Ta Ta O O Ta O O Ta O O O O V O O O Ta O O O O", "tags": "1001110110101101100000101001101011100010000010100111001000101100001101112212211111121222211122112122221221111212122211112211211111112121122221211111111111111111111111111111", "positions_angstrom": [[5.44, 8.851, 15.955], [8.244, 7.063, 5.378], [1.873, 1.411, 7.197], [2.077, 3.122, 11.163], [3.611, 5.66, 12.669], [2.474, 6.344, 10.38], [1.326, 9.439, 7.466], [6.712, 6.346, 10.858], [10.077, 2.813, 9.813], [7.905, 9.722, 8.673], [9.689, 1.758, 10.973], [9.821, 8.393, 6.656], [8.649, 9.842, 12.266], [1.867, 3.622, 12.679], [4.308, 3.884, 6.586], [0.119, 0.955, 13.637], [5.927, 3.288, 10.2], [9.495, 9.501, 9.003], [7.973, 9.884, 5.462], [5.726, 4.216, 5.863], [7.394, 2.097, 5.73], [3.8, 10.243, 7.691], [8.252, 0.854, 14.671], [7.485, 3.846, 7.779], [7.418, 5.948, 9.488], [7.238, 3.66, 6.166], [0.405, 1.994, 6.946], [0.938, 3.621, 10.153], [6.898, 5.287, 12.142], [1.698, 5.361, 7.933], [4.439, 9.444, 12.564], [2.68, 9.256, 8.314], [3.474, 3.774, 10.688], [2.424, 10.528, 11.179], [3.998, 0.135, 11.58], [7.784, 0.582, 7.792], [1.443, 4.853, 6.402], [3.001, 4.612, 5.892], [6.437, 4.582, 14.546], [8.394, 4.509, 5.388], [8.338, 4.94, 8.637], [3.43, 1.327, 7.586], [1.965, 6.646, 8.872], [0.536, 7.417, 8.929], [7.281, 9.296, 11.592], [4.382, 4.26, 8.19], [9.037, 4.053, 9.778], [0.031, 8.687, 8.059], [7.431, 8.528, 7.634], [2.295, 9.711, 9.807], [7.392, 7.669, 11.44], [6.034, 9.45, 12.64], [0.649, 3.451, 6.309], [0.347, 5.81, 5.599], [7.05, 9.741, 10.027], [4.195, 2.248, 6.499], [9.213, 5.822, 5.914], [9.158, 5.789, 7.541], [7.195, 5.727, 13.744], [9.852, 1.128, 6.066], [6.711, 6.786, 16.854], [2.615, 4.754, 13.55], [8.248, 0.815, 6.238], [3.086, 7.684, 8.253], [8.273, 8.459, 6.219], [10.147, 2.132, 8.342], [3.739, 6.594, 11.362], [4.465, 3.313, 9.506], [3.798, 1.894, 9.059], [6.736, 7.898, 15.703], [3.853, 8.083, 11.938], [5.126, 6.339, 10.568], [9.643, 1.199, 22.061], [5.72, 10.036, 22.761], [0.199, 8.327, 14.308], [4.446, 2.893, 23.959], [5.919, 6.356, 22.449], [5.624, 6.823, 20.309], [10.044, 8.099, 21.518], [2.678, 4.28, 20.204], [10.652, 10.157, 19.933], [1.479, 4.502, 18.632], [8.627, 4.421, 15.967], [3.339, 7.918, 23.705], [2.449, 6.439, 20.628], [1.551, 4.569, 22.266], [5.813, 2.823, 22.419], [8.273, 1.156, 23.597], [0.882, 6.565, 22.249], [3.437, 4.135, 14.767], [10.494, 10.267, 16.324], [5.612, 6.288, 18.427], [3.099, 4.572, 23.568], [3.9, 9.873, 24.154], [9.295, 3.962, 21.748], [7.865, 6.737, 21.51], [0.481, 2.767, 22.526], [4.165, 0.574, 19.711], [6.518, 8.304, 23.25], [7.368, 6.144, 23.946], [4.305, 4.476, 21.923], [6.834, 4.542, 22.042], [1.099, 3.378, 16.187], [9.233, 9.677, 23.559], [1.645, 8.514, 22.796], [1.347, 10.005, 14.253], [8.824, 2.021, 19.662], [10.739, 6.116, 18.462], [8.42, 5.219, 20.339], [8.494, 7.778, 23.12], [5.184, 1.119, 15.44], [9.642, 2.826, 24.078], [4.098, 7.54, 18.25], [1.968, 2.902, 24.131], [2.07, 6.327, 24.01], [1.623, 0.91, 22.59], [2.733, 9.61, 19.825], [5.128, 3.161, 15.087], [8.124, 9.556, 20.831], [6.968, 4.612, 18.804], [10.73, 10.006, 21.997], [4.373, 7.946, 22.047], [3.583, 0.076, 17.722], [5.34, 3.136, 18.586], [6.657, 0.213, 24.336], [1.616, 9.807, 17.893], [6.118, 2.558, 20.375], [3.849, 2.92, 16.969], [5.19, 2.677, 13.135], [3.728, 7.874, 20.131], [7.303, 0.798, 19.923], [1.342, 1.414, 17.942], [8.405, 4.47, 23.444], [4.267, 4.841, 18.905], [6.936, 1.095, 22.032], [10.406, 5.783, 20.486], [8.799, 6.992, 19.009], [7.167, 2.908, 23.927], [9.798, 6.202, 23.456], [4.323, 1.097, 22.083], [4.524, 6.184, 23.968], [10.512, 2.661, 18.897], [3.198, 1.292, 23.729], [5.813, 1.05, 18.507], [8.127, 3.648, 17.223], [9.26, 8.812, 19.544], [2.44, 1.124, 15.337], [8.278, 3.016, 12.909], [3.595, 2.505, 19.685], [5.505, 9.889, 20.568], [1.404, 5.711, 14.082], [8.711, 10.642, 16.284], [4.147, 10.172, 15.874], [1.933, 1.538, 11.089], [8.908, 2.033, 17.11], [9.01, 1.199, 12.712], [8.815, 5.95, 13.841], [6.614, 7.168, 14.25], [6.595, 2.908, 11.985], [0.604, 8.123, 18.534], [10.412, 6.377, 16.485], [9.409, 4.382, 18.478], [2.306, 9.191, 16.107], [2.233, 2.326, 16.573], [6.425, 3.235, 16.807], [1.637, 9.743, 12.332], [8.023, 8.877, 15.84], [10.386, 6.572, 14.672], [7.058, 1.186, 11.754], [1.106, 2.783, 20.533], [3.67, 9.674, 14.007], [8.348, 10.007, 18.314]]}, "run_times": ["melt and quench of 2 cells with the learned potential PET-MAD, 64 runs (172 atoms): 2,149 to 5,078 s each on 4 vCPUs (AMD EPYC, Intel Xeon).", "r²SCAN relaxation, 128 runs (172 atoms): 144 to 738 s each on 16 vCPUs (AMD EPYC, Intel Xeon).", "HSE06 single point, 4 runs (172 atoms): 580 to 1,245 s each on 16 vCPUs (AMD EPYC, Intel Xeon)."]}